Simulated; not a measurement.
{"formula": "Zr3Be2B4", "space_group": "C2/m", "property": "optical response and colour of a metal", "method": {"name": "r²SCAN", "program": "dft", "known_error": "In our tests on 21 metals, its reflectance near 633 nm missed the measured one by 4 percentage points in the median, but by 19 to 28 in copper, TiN and AuAl₂, and in an earlier test by 38 in VN."}, "notes": ["The spectrum is that of independent particles, without local fields or spin–orbit coupling. The free electrons' damping isn't calculated, but taken as 0.1 eV. The transitions between bands are smeared by 0.1 eV, and their lifetimes, which would smooth peaks and dips, are left out.", "A reflectance is a flat surface's at normal incidence, and the colour is that of its mirror reflection in daylight. They and ε are means over polarisations. The film is free-standing and has that mean ε, and the sunlight is AM1.5G. The sphere is far smaller than the wavelength, and a value for a range is a mean over photon energy.", "The lowest plasmon is taken as the first energy at which ε₁ rises through zero with an ε₂ under 2, or under 5 if that zero is sharp. The strongest peak of energy loss can lie far higher. Over 8 eV ε₁ often grazes zero, so the plasmon can be many eV wide, and another zero could have counted. Its energy hasn't been tested against measurement."], "values": {"unscreened_plasma_energy_of_free_electrons_eV": 4.93, "least_unscreened_plasma_energy_over_polarisations_eV": 4.66, "polarisation_of_plasmon_and_onset": "none, as they are those of the mean ε", "lowest_plasmon_eV": 19.69, "interband_onset_eV": null, "reflectance_percent": {"450 nm": 39, "550 nm": 39, "633 nm": 38, "650 nm": 39}, "permittivity_at_633_nm": {"ε1": 2.6, "ε2": 9.6}, "interband_ε2": {"0.5 eV": 41, "0.75 eV": 30, "1 eV": 19, "1.25 eV": 15, "1.5 eV": 13, "2 eV": 9.4, "3 eV": 12, "5 eV": 8.8}, "colour_CIELAB": {"L*": 68, "a*": -1, "b*": -1, "C*": 1}, "sunlight_absorbed_by_an_opaque_piece_percent": 48, "daylight_through_a_10_nm_film_percent": 38, "width_of_hyperbolic_range_eV": 0.0, "absorption_of_a_small_sphere_in_water_um2_per_um3": {"400 to 700 nm": 16, "700 to 1350 nm": 9.0}, "mean_interband_ε2_from_800_to_2500_nm": 22}, "structure": {"cell": {"a": 9.097, "b": 3.307, "c": 6.766, "beta": 98.17}, "sites": [["Zr", "2a", 0, 0, 0], ["Zr", "4i", 0.3356, 0, 0.3311], ["Be", "4i", 0.3883, 0, 0.7223], ["B", "4i", 0.0522, 0, 0.3977], ["B", "4i", 0.2759, 0, 0.9516]], "relaxed_in": "r²SCAN", "starting_structure": "a calculated one from the Alexandria database"}, "ground_state": {"method": "r²SCAN", "program": "dft", "energy_above_hull_meV_per_atom": 12, "magnetic_order": "none"}, "notes_on_the_results": {"notes": ["The free electrons' plasma energy is 4.93 eV (5.1 at 29° from c, 5.0 along b and 4.7 at 37° from a). The mean ε₁ first rises through zero at 1.81 eV, but with an ε₂ of 11 that is too damped to count as a plasmon. The lowest zero that is sharp, or has little loss, is the plasmon at 19.69 eV.", "Up to 8 eV, the mean ε₂ of the transitions between bands has a local peak of 12 at 3.0 eV. It is already over 1 at 0.3 eV, the lowest energy that is looked at, so no onset is given. A clear window, in which it stays under 1 just above the plasmon, is looked for only where the plasmon lies under 5 eV.", "At 633 nm, depending on the polarisation, the reflectance runs from 37 to 39%, a contrast of 2 points.", "Between 0.5 and 5 eV, a small sphere of it in water absorbs with its most prominent peak at 1.84 eV, where its cross-section for each volume is 17 μm² per μm³ and ε is −1.1 + 9.2i for the polarisation that absorbs most. By 5 eV that cross-section has risen further, to 45. The sphere's plasmon needs ε₁ near −3.5 and a small ε₂.", "From 6.57 eV to 7.71 eV, ε₁ is negative for one polarisation and positive for another, and that is the widest of several such stretches. But to count as hyperbolic it has to be larger in size than ε₂ in both, and no such range is 0.05 eV wide. Within that stretch it comes nearest at 7.16 eV, where ε is −0.94 + 8.1i at 38° from a and 0.42 + 7.8i at 30° from c."]}, "run_times": {"this_property": ["r²SCAN single point with independent-particle optics (9 atoms, 588 k-points, 76 bands, k·p interpolation between the k-points): 2.2 min on 4 vCPUs (Intel Xeon Platinum 8375C)."]}}